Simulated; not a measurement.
{"title": "Al dissolved in HfC", "series": ["Al in conducting carbides, between the sites", "Al in conducting carbides, on a metal's site", "Al in conducting carbides, on a non-metal's site", "Guests in HfC, between the sites", "Guests in HfC, on the C site", "Guests in HfC, on the Hf site"], "method": "Plane-wave PAW DFT in our DFT code, in a neutral periodic cell of the ideal crystal, of fixed size, at 0 K, with no zero-point energy or spin–orbit coupling. The learned potentials PET-MAD-S 1.6 and PET-OMat-S 1.0 proposed starting structures, and give none of the values. r²SCAN relaxed them with quicker settings: a 2×2×2 k-mesh, a smearing of 0.2 eV, coarser grids, larger cores for a host's late metals, and plane waves that fade out around 390 eV. r²SCAN's energies are single points at those structures, on a 5×5×5 mesh (interpolated from a coarser one) with that cutoff at 390 eV and a search for lower electronic and magnetic states, and are extrapolated from a smearing of 0.1 eV to none. PBEsol, RPBE and optB86b-vdW gave single points on the coarse mesh, with spin only where r²SCAN has moments and with those structures stretched to each one's own lattice, and take r²SCAN's correction for the mesh.", "definitions": "A solution energy is that of putting one guest atom in the crystal, and is positive where that costs energy. The guest comes from face-centred cubic Al. A removed host atom goes to a reservoir at either of two limits. Each is where the host meets that pure element (hexagonal close-packed Hf; diamond) or, if that comes first, where the other element's vacancies cost nothing. Each method has its own limits, which are named as in r²SCAN. These are outer bounds, which ignore antisites, the host's other compounds and any that the guest would form. A relaxation volume is by how much the defect would swell a free crystal, from the cell's pressure. The strain energy is roughly what that swelling would take off the solution energy, and hasn't been taken off. A route's highest saddle includes the making of any vacancy, and so is its activation energy in equilibrium, along its easiest direction. Routes and sites that aren't listed aren't compared, and may be lower.", "known_errors": "These solution energies haven't been checked against measurements. Interstitials' barriers in compounds haven't been checked against measurements. In compounds, activation energies were on average 51% off the measured ones, and 9 of 10 were too high. That misses our mark for the values. In tests, a final mesh 1.6 times as dense moved 9 solution energies by 0.03 eV on average (0.9% of their size, and 0.06 eV at most). Cells of twice the size moved 15 solution energies by 0.05 eV on average (1.4% of their size, and 0.19 eV at most). VASP in our DFT code's place moved 9 solution energies by 0.01 eV on average (0.3% of their size, and 0.03 eV at most).", "doubts": ["Some of these results are doubtful; see the notes after them."], "host": {"name": "HfC", "structure": "rock salt", "space_group": "Fm-3m (225)", "r²SCAN lattice constants, Å": [4.641, 4.641, 4.641], "r²SCAN bulk modulus, GPa": 245, "supercell": "128 sites, at least 13.13 Å from their images", "formation energy, eV per atom": {"r²SCAN": -1.14, "PBEsol": -1.0, "RPBE": -0.97, "optB86b-vdW": -1.05}, "r²SCAN mean Bader charges, e": {"Hf": 2.07, "C": -2.07}, "r²SCAN chemical potentials, in eV from the pure elements'": {"Hf-rich (where C vacancies cost nothing)": {"Hf": -0.84, "C": -1.44}, "C-rich": {"Hf": -2.28, "C": 0.0}}}, "sites": {"on the Hf site": {"solution energy, eV": {"against pure Hf": {"r²SCAN": 4.11, "PBEsol": 4.03, "RPBE": 3.86, "optB86b-vdW": 3.96}, "Hf-rich (where C vacancies cost nothing)": {"r²SCAN": 3.27, "PBEsol": 3.24, "RPBE": 3.03, "optB86b-vdW": 3.28}, "C-rich": {"r²SCAN": 1.83, "PBEsol": 2.02, "RPBE": 1.91, "optB86b-vdW": 1.87}}, "agreement": "r²SCAN, PBEsol, RPBE and optB86b-vdW put its value against pure Hf from 3.86 to 4.11 eV, a spread of 6% of r²SCAN's value.", "in r²SCAN": {"guest's nearest atoms' distances, Å": {"C": [2.3, 2.3, 2.3, 2.31, 2.31, 2.31]}, "guest's Bader charge, e": 2.42, "guest's Bader volume, Å³": 4.4, "guest's moment, μB": 0.0, "relaxation volume, Å³": -3.8, "those distances in the perfect crystal, Å": {"C": [2.32, 2.32, 2.32, 2.32, 2.32, 2.32]}, "guest's distance from the site, Å": 0.0, "largest move of a host atom, Å": 0.03, "strain energy of the fixed cell, eV": 0.01, "atoms around the guest (x y z from it, Å)": "C -2.30 0.00 0.00; C 0.00 0.00 2.30; C 0.00 -2.30 0.00; C 0.00 0.00 -2.31; C 0.00 2.31 0.00; C 2.31 0.00 0.00; Hf -2.30 -2.30 0.00; Hf -2.30 0.00 2.30; Hf -2.30 0.00 -2.30; Hf 0.00 -2.30 2.30; Hf 0.00 2.30 2.30; Hf -2.30 2.31 0.00; Hf 0.00 -2.30 -2.30; Hf 2.31 0.00 2.30; Hf 2.31 -2.30 0.00; Hf 2.31 2.30 0.00; Hf 0.00 2.30 -2.31; Hf 2.31 0.00 -2.30"}}, "on the C site": {"solution energy, eV": {"against pure C": {"r²SCAN": 5.34, "PBEsol": 4.79, "RPBE": 4.83, "optB86b-vdW": 4.9}, "Hf-rich (where C vacancies cost nothing)": {"r²SCAN": 3.89, "PBEsol": 3.58, "RPBE": 3.71, "optB86b-vdW": 3.48}, "C-rich": {"r²SCAN": 5.34, "PBEsol": 4.79, "RPBE": 4.83, "optB86b-vdW": 4.9}}, "agreement": "r²SCAN, PBEsol, RPBE and optB86b-vdW put its value against pure C from 4.79 to 5.34 eV, a spread of 10% of r²SCAN's value.", "in r²SCAN": {"guest's nearest atoms' distances, Å": {"Hf": [2.53, 2.53, 2.53, 2.53, 2.53, 2.53]}, "guest's Bader charge, e": -0.19, "guest's Bader volume, Å³": 15.0, "guest's moment, μB": 0.0, "relaxation volume, Å³": 12.4, "those distances in the perfect crystal, Å": {"Hf": [2.32, 2.32, 2.32, 2.32, 2.32, 2.32]}, "guest's distance from the site, Å": 0.0, "largest move of a host atom, Å": 0.21, "strain energy of the fixed cell, eV": 0.07, "atoms around the guest (x y z from it, Å)": "Hf 0.00 0.00 -2.53; Hf 0.00 -2.53 0.00; Hf 2.53 0.00 0.00; Hf -2.53 0.00 0.00; Hf 0.00 0.00 2.53; Hf 0.00 2.53 0.00; C 0.00 -2.33 -2.33; C -2.33 0.00 -2.33; C -2.33 -2.33 0.00; C 2.33 2.33 0.00; C 2.33 0.00 2.33; C 0.00 2.33 2.33; C 2.33 0.00 -2.33; C 0.00 2.33 -2.33; C 2.33 -2.33 0.00; C 0.00 -2.33 2.33; C -2.33 0.00 2.33; C -2.33 2.33 0.00"}}, "added, as an interstitial": {"solution energy, eV": {"r²SCAN": 6.26, "PBEsol": 6.45, "RPBE": 6.18, "optB86b-vdW": 6.32}, "agreement": "r²SCAN, PBEsol, RPBE and optB86b-vdW put it from 6.18 to 6.45 eV, a spread of 4% of r²SCAN's value.", "in r²SCAN": {"form": "The guest lies off the sites, 1.99 Å from the nearest.", "guest's nearest atoms' distances, Å": {"C": [1.97, 1.97, 1.97, 1.99], "Hf": [2.36, 2.37, 2.37, 2.37]}, "guest's Bader charge, e": 2.27, "guest's Bader volume, Å³": 3.4, "guest's moment, μB": 0.0, "relaxation volume, Å³": 18.1, "atoms around the guest (x y z from it, Å)": "C 1.13 1.13 -1.15; C 1.13 -1.15 1.13; C -1.15 1.13 1.13; C -1.15 -1.15 -1.15; Hf 1.36 1.36 1.36; Hf -1.38 1.34 -1.38; Hf 1.34 -1.38 -1.38; Hf -1.38 -1.38 1.34", "strain energy of the fixed cell, eV": 0.16}}}, "compared": {"Hf-rich (where C vacancies cost nothing)": {"lowest of these sites": {"r²SCAN": "Hf site", "PBEsol": "Hf site", "RPBE": "Hf site", "optB86b-vdW": "Hf site"}, "each route's highest saddle over the guest on its lowest site, eV": {"as an interstitial": {"r²SCAN": 5.23, "PBEsol": 5.32, "RPBE": 5.23, "optB86b-vdW": 5.14}, "by Hf vacancies": {"r²SCAN": 12.02, "PBEsol": 11.97, "RPBE": 10.89, "optB86b-vdW": 12.01}, "by C vacancies": {"r²SCAN": 3.54, "PBEsol": 3.14, "RPBE": 3.3, "optB86b-vdW": 3.07}}, "lowest of these routes": {"r²SCAN": "by C vacancies", "PBEsol": "by C vacancies", "RPBE": "by C vacancies", "optB86b-vdW": "by C vacancies"}}, "C-rich": {"lowest of these sites": {"r²SCAN": "Hf site", "PBEsol": "Hf site", "RPBE": "Hf site", "optB86b-vdW": "Hf site"}, "each route's highest saddle over the guest on its lowest site, eV": {"as an interstitial": {"r²SCAN": 6.68, "PBEsol": 6.54, "RPBE": 6.35, "optB86b-vdW": 6.56}, "by Hf vacancies": {"r²SCAN": 10.58, "PBEsol": 10.75, "RPBE": 9.77, "optB86b-vdW": 10.59}, "by C vacancies": {"r²SCAN": 7.88, "PBEsol": 6.79, "RPBE": 6.67, "optB86b-vdW": 7.32}}, "lowest of these routes": {"r²SCAN": "as an interstitial", "PBEsol": "as an interstitial", "RPBE": "as an interstitial", "optB86b-vdW": "as an interstitial"}}}, "notes_on_the_results": {"doubts": ["The route by Hf vacancies has doubts, which its own record lists."]}, "run_times": ["r²SCAN relaxation of the perfect supercell, in our DFT code (128 atoms): 133 s on 16 vCPUs (AMD EPYC).", "r²SCAN single points at the full cutoff, on the fine mesh with a search for lower electronic states, and on the coarse mesh, in our DFT code, 5 runs (128 to 129 atoms): 541 to 783 s each on 32 vCPUs (AMD EPYC, Intel Xeon).", "single points in PBEsol, RPBE, optB86b-vdW, in our DFT code, 4 runs (128 to 129 atoms): 269 to 681 s each on 8 vCPUs (AMD EPYC).", "relaxations of a reference crystal or molecule in each functional, in our DFT code, 8 runs (1 to 8 atoms): 4 to 22 s each on 8 vCPUs (AMD EPYC, Intel Xeon).", "a search for single sites' forms with the learned potential PET-OMat-S 1.0, which only proposes structures, 2 runs (128 atoms): 84 to 127 s each on 4 vCPUs (AMD EPYC).", "r²SCAN relaxations of one site, in our DFT code, 2 runs (128 atoms): 181 to 248 s each on 8 vCPUs (AMD EPYC).", "a search for forms and paths with the learned potential PET-OMat-S 1.0, which only proposes structures (129 atoms): 534 s on 8 vCPUs (AMD EPYC).", "a stretch of the search for the lowest path, which is many r²SCAN relaxations and elastic bands, in our DFT code (129 atoms): 1,769 s on 16 vCPUs (AMD EPYC).", "single points in HSE06, in our DFT code (129 atoms): 54 s on one H200."]}